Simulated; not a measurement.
{"formula": "CuAg3Zn12", "space_group": "P4/mmm", "property": "electric field gradients and quadrupole couplings", "method": {"name": "r²SCAN", "program": "dft", "known_error": "In our tests on 74 crystals, 83 quadrupole couplings of various elements lay typically 10% from the measured ones, and within 25% four times in five, though small ones can be far off."}, "notes": ["The gradients are for atoms at rest. Vzz is the tensor's principal value of largest size. A coupling is the size of eQVzz/h, for the isotope's tabulated quadrupole moment Q (Stone, IAEA, INDC(NDS)-0833, 2021). A site's number counts its element's sites in the structure's order."], "structure": {"cell": {"a": 3.865, "c": 15.377}, "sites": [["Cu", "1a", 0, 0, 0], ["Ag", "1b", 0, 0, 0.5], ["Ag", "2g", 0, 0, 0.2438], ["Zn", "1c", 0.5, 0.5, 0], ["Zn", "1d", 0.5, 0.5, 0.5], ["Zn", "2h", 0.5, 0.5, 0.2451], ["Zn", "4i", 0, 0.5, 0.1152], ["Zn", "4i", 0, 0.5, 0.3722]], "relaxed_in": "r²SCAN", "starting_structure": "a calculated one from the Alexandria database"}, "values": {"sites": {"Cu": {"Vzz_1e21_V_per_m2": 0.51, "asymmetry": 0.0, "Vzz_axis": "along c", "isotope": "63Cu", "quadrupole_coupling_size_MHz": 2.73, "highest_NQR_line_MHz": 1.37}, "Ag1": {"Vzz_1e21_V_per_m2": null}, "Ag2": {"Vzz_1e21_V_per_m2": null}, "Zn1": {"Vzz_1e21_V_per_m2": null}, "Zn2": {"Vzz_1e21_V_per_m2": null}, "Zn3": {"Vzz_1e21_V_per_m2": null}, "Zn4": {"Vzz_1e21_V_per_m2": null}, "Zn5": {"Vzz_1e21_V_per_m2": null}}}, "ground_state": {"method": "r²SCAN", "program": "dft", "energy_above_hull_meV_per_atom": 45, "magnetic_order": "none"}, "notes_on_the_results": {"notes": ["In 10²¹ V/m², Vzz comes out as −0.17 (asymmetry 0.00) at Ag1, −0.11 (asymmetry 0.00) at Ag2, +0.38 (asymmetry 0.00) at Zn1, +0.27 (asymmetry 0.00) at Zn2, +0.57 (asymmetry 0.00) at Zn3, −0.48 (asymmetry 0.64) at Zn4 and +0.21 (asymmetry 0.25) at Zn5. That isn't given as a value, since it changes much with the k-points.", "By Löwdin's projections, Cu's d orbitals hold 9.81 electrons, and dxy + dx²−y² − (dxz + dyz)/2 − dz² is +0.01, with z along the axis of Vzz. These counts move charge from anions to cations, so they compare only between sites with like neighbours, and to about 0.03 electron. A positive imbalance makes Vzz more positive, but uneven p orbitals, which aren't counted, often outweigh it."]}, "run_times": {"this_property": ["r²SCAN single point with electric field gradients (16 atoms, 864 k-points): 29 s on 16 vCPUs (Intel Xeon).", "r²SCAN single point with electric field gradients (16 atoms, 392 k-points): 53 s on 4 vCPUs (Intel Xeon).", "r²SCAN single point (16 atoms, 864 k-points): 47 s on 16 vCPUs (Intel Xeon).", "Together these used 24 vCPU-minutes."]}}